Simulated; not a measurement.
{"formula": "Tl2ScNpS4", "space_group": "P2/m", "property": "effective masses", "method": {"name": "r²SCAN+rVV10 without spin–orbit coupling or phonons, as the bare bands' conductivity masses, averaged over each edge's carriers at 300 K", "program": "The DFT code and BoltzTraP2 26.3.1", "known_error": "We have no test on magnets or on f bands, whose masses depend strongly on the functional."}, "notes": ["A carrier's mass is the harmonic mean over directions.", "The distance to the next band is the least at one k-point, among the states within 0.1 eV of the edge.", "The moments are held in their order, which a real crystal may have lost at 300 K. Another order, even of nearly the same energy, can halve or double a heavy mass.", "Values are capped at 50 mₑ. A heavier mass is only rough, and the interpolation's noise can make it far too light.", "In reality an actinide's 5f bands are much changed by spin–orbit coupling and by correlation, which are left out, so the figures for any edge that is made of them are only a rough guide.", "The remaining notes are on the crystal's structure and ground state.", "A partly filled 5f shell has several states in r²SCAN, and a calculation can end in one that is up to 0.1 eV per atom above the lowest, with another gap and another ranking of the magnetic orders.", "The ground state's moments on neptunium are the spins alone, without the orbital moments that spin–orbit coupling brings. The real moments on neptunium, and their order, may be quite different, or they may vanish.", "r²SCAN puts the filled 5f levels of neptunium too high and the empty ones too low, so the real gap may be much wider than r²SCAN's.", "With spin–orbit coupling a gap in r²SCAN+rVV10 is usually too narrow, so it needn't be nearer the real one than the gap without.", "r²SCAN+rVV10 can choose the wrong magnetic order, or give one to a crystal that really has none."], "caution": "Some of these results are doubtful; see the notes after them.", "structure": {"cell": {"a": 6.836, "b": 3.94, "c": 7.749, "beta": 106.95}, "sites": [["Tl", "1a", 0, 0, 0], ["Tl", "1e", 0.5, 0.5, 0], ["Sc", "1f", 0, 0.5, 0.5], ["Np", "1g", 0.5, 0, 0.5], ["S", "2m", 0.2153, 0, 0.6926], ["S", "2n", 0.249, 0.5, 0.3005]], "relaxed_in": "r²SCAN+rVV10", "starting_structure": "a calculated one from the Alexandria database"}, "values": {"electron_mass_mₑ": 1.0, "electron_masses_by_direction_mₑ": {"at 11° from [101]": 0.74, "along b": 0.94, "at 18° from [10−1]": 1.8}, "electron_density_of_states_mass_mₑ": 1.2, "effective_density_of_conduction_states_at_300_K_per_cm3": 3.1e+19, "distance_to_the_next_conduction_band_of_its_spin_eV": 0.07, "hole_mass_mₑ": 0.61, "hole_masses_by_direction_mₑ": {"along b": 0.22, "along [101]": 3.3, "at 7° from [10−1]": "over 50"}, "hole_density_of_states_mass_mₑ": 1.7, "effective_density_of_valence_states_at_300_K_per_cm3": 5.7e+19, "distance_to_the_next_valence_band_of_its_spin_eV": 0.43}, "ground_state": {"method": "r²SCAN+rVV10", "program": "dft", "energy_above_hull_meV_per_atom": 25, "magnetic_order": "antiferromagnetic"}, "notes_on_the_results": {"notes": ["Spin–orbit coupling, which is left out, takes much of r²SCAN+rVV10's gap, so the real masses may be far from these, and even several times lighter.", "Holes: 0.22 mₑ along b, 3.32 along [101] and 160 at 7° from [10−1], with a harmonic mean of 0.61. Their density-of-states mass, with all bands and valleys, is 1.72 mₑ. At the edge's own wavevector, the next band of its spin lies 0.52 eV lower. Among the states within 0.1 eV of the edge, that vertical distance falls to about 0.43 eV.", "The gap of these bands, 0.40 eV, is well under HSE06's, 1.02, so a light band's mass is probably too light.", "The magnetic cell is twice as large as the crystal's primitive cell. That folds the bands, so the next band can be the same one, brought from another wavevector."]}, "run_times": {"this_property": ["r²SCAN+rVV10 single point with band energies, 6 runs (16 atoms, 100 k-points, spin-polarised): from 61 s (bands at 44 k-points) to 3.6 min (bands at 320 k-points) on 16 vCPUs (Intel Xeon), summing to 16 min.", "BoltzTraP2, band interpolation and Boltzmann transport (16 atoms, 8 bands, 758 irreducible k-points): 35 s on 4 vCPUs (AMD EPYC).", "Together these used 4.4 vCPU-hours."]}}